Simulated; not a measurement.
{"formula": "C12H8CdN10S2", "space_group": "Aea2", "property": "Bader charges", "method": {"name": "r²SCAN+rVV10, with Bader's analysis of the density", "program": "our DFT code", "known_error": "In our tests on over 100 crystals, our DFT code's and VASP's mean charges of an element differed by 0.01 e in the median, and by about 0.3 e at most, in perchlorates, where our DFT code's match a calculation with all the electrons."}, "notes": ["Sites are numbered by element in the order of the structure's list, and are given only where an element's atoms differ by 0.05 e or more.", "A Bader charge is not an oxidation state: in a salt it's usually smaller, and in an alloy it also counts how the atoms share the space.", "Our own script averages the atoms' charges, and gives any maximum of the density on a bond between two like atoms of a non-metal or metalloid to those atoms.", "The remaining notes are on the crystal's structure and ground state.", "The gap in r²SCAN+rVV10 is typically 20 to 30% too narrow, by our tests."], "structure": {"cell": {"a": 8.425, "b": 18.765, "c": 10.245}, "sites": [["Cd", "4a", 0, 0, -0.0037], ["C", "8b", 0.1179, 0.178, 0.165], ["C", "8b", 0.1682, 0.2403, 0.221], ["C", "8b", 0.191, 0.3987, 0.0097], ["C", "8b", 0.2031, 0.1186, 0.8096], ["C", "8b", 0.2178, 0.2379, 0.8209], ["C", "8b", 0.2498, 0.0123, 0.752], ["N", "8b", 0.1533, 0.1782, 0.8653], ["N", "8b", 0.1562, 0.0497, 0.1739], ["N", "8b", 0.1625, 0.0509, 0.8355], ["N", "8b", 0.1696, 0.4065, 0.5093], ["N", "8b", 0.1853, 0.1178, 0.2107], ["H", "8b", 0.0307, 0.1724, 0.0881], ["H", "8b", 0.1183, 0.2904, 0.1885], ["H", "8b", 0.1771, 0.2867, 0.8668], ["H", "8b", 0.2455, 0.4549, 0.2471], ["S", "8b", 0.0015, 0.3862, 0.0109]], "relaxed_in": "r²SCAN+rVV10", "starting_structure": "a measured one from the Crystallography Open Database"}, "values": {"mean_charges_e": {"Cd": 1.36, "C": 0.71, "N": -1.14, "H": 0.15, "S": 0.19}, "charges_of_unlike_sites_e": {"C1": 0.42, "C2": 0.03, "C3": 0.48, "C4": 1.6, "C5": 0.6, "C6": 1.13, "N1": -1.28, "N2": -0.76, "N3": -1.29, "N4": -1.44, "N5": -0.94, "H1": 0.2, "H2": 0.12, "H3": 0.11, "H4": 0.15}, "mean_basin_volumes_Å3": {"Cd": 14.9, "C": 9.7, "N": 15.0, "H": 5.9, "S": 33.2}}, "ground_state": {"method": "r²SCAN+rVV10", "program": "our DFT code", "energy_above_hull_meV_per_atom": 256, "magnetic_order": "none"}, "notes_on_the_results": {"notes": ["The basins leave out 3% of the cell, where the density is under 0.001 electrons per bohr³."]}, "run_times": {"this_property": ["Our DFT code, r²SCAN+rVV10 single point with Bader charges (66 atoms, 48 k-points): 58 s on 16 vCPUs (AMD EPYC)."]}}